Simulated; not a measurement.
{"formula": "TiNbPd", "space_group": "P-3m1", "property": "orbital make-up of the electronic states", "method": {"name": "r²SCAN, with Löwdin's projections of the states", "program": "our DFT code", "known_error": "In our tests on 61 crystals, our DFT code and VASP agreed within 0.05 eV on a centre and 1 point on a share nine times in ten, but another choice of orbitals often changes a share by 10 to 60% of itself, and typically moves a centre by 0.1 eV, or by 0.3 for an early metal's d and 0.7 for a metal's p."}, "notes": ["Our DFT code projects the states on free atoms' orbitals, made orthogonal by Löwdin's method, and our own script averages over energy, so counts and shares are approximate.", "A shell's centre is the mean energy of the middle 80% of its filled states, over all its element's atoms, and its marks are the means around their 10% and 90% points. Its count includes its share of the bonds, so a formally empty shell has one too.", "Energies are from the Fermi level, and states are counted down to −12 eV, or −17 for Ti 3d and Nb 4d. A shell may have gaps between its marks, so its centre is a mean and needn't be a level. Weight in a distant band can pull a mark far out, and the centre too.", "Densities of states are of both spins, and are converged to about 5%, except beside narrow peaks and in dips. Those at the Fermi level are averaged over about 0.1 eV, so beside a steep edge they take in its tail.", "The rest of the states lies in shells that aren't named, such as most elements' outer s, or in no orbital, as between the atoms. Most metals' empty p shells aren't projected on, so their neighbours' counts and shares take in part of that weight."], "structure": {"cell": {"a": 4.42, "c": 5.697}, "sites": [["Ti", "2c", 0, 0, 0.2442], ["Nb", "2d", "1/3", "2/3", 0.4052], ["Pd", "2d", "1/3", "2/3", 0.9011]], "relaxed_in": "r²SCAN", "starting_structure": "a calculated one from the Alexandria database"}, "values": {"filled_shells": {"Ti 3d": {"electrons_per_atom": 2.8, "centre_eV": -1.6, "lower_mark_eV": -4.1, "upper_mark_eV": -0.2}, "Nb 4d": {"electrons_per_atom": 4.4, "centre_eV": -1.77, "lower_mark_eV": -4.1, "upper_mark_eV": -0.4}, "Pd 4d": {"electrons_per_atom": 9.1, "centre_eV": -3.58, "lower_mark_eV": -4.7, "upper_mark_eV": -1.8}}, "states_at_the_fermi_level_per_eV_per_atom": 0.85, "mean_states_per_eV_per_atom_in_ranges_from_the_fermi_level": {"−1.5 to 0 eV": 1.11, "−0.3 to 0 eV": 1.12, "0 to 0.3 eV": 0.66, "0 to 1.5 eV": 0.88}, "shares_at_the_fermi_level_percent": {"Ti 3d": 41, "Nb 4d": 30, "Pd 4d": 9, "the rest": 19}, "states_at_the_fermi_level_per_eV_per_atom_of_its_element": {"Ti 3d": 1.05, "Nb 4d": 0.77, "Pd 4d": 0.23}}, "ground_state": {"method": "r²SCAN", "program": "our DFT code", "energy_above_hull_meV_per_atom": 67, "magnetic_order": "none"}, "notes_on_the_results": {"notes": ["Within 1.5 eV of the Fermi level the density of states, per eV and atom and averaged over about 0.1 eV, is highest (1.54) at −0.90 eV. It stays above half of that from −2.12 to +0.03 eV, which reaches beyond those 1.5 eV. Within 1.5 eV of the Fermi level it is lowest (0.60) at +0.30 eV."]}, "run_times": {"this_property": ["Our DFT code, r²SCAN single point with density of states (6 atoms, 486 k-points, 3,468-point k-mesh for the density of states): 18 s on 16 vCPUs (Intel Xeon)."]}}